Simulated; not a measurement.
{"formula": "Sc2PtGe2", "space_group": "P4/mbm", "property": "Bader charges", "method": {"name": "r²SCAN, with Bader's analysis of the density", "program": "our DFT code", "known_error": "In our tests on over 100 crystals, our DFT code's and VASP's mean charges of an element differed by 0.01 e in the median, and by about 0.3 e at most, in perchlorates, where our DFT code's match a calculation with all the electrons."}, "notes": ["A Bader charge is not an oxidation state: in a salt it's usually smaller, and in an alloy it also counts how the atoms share the space.", "Our own script averages the atoms' charges, and gives any maximum of the density on a bond between two like atoms of a non-metal or metalloid to those atoms.", "Electrons between the atoms, as in an electride, count as an atom's unless the density has a maximum there.", "The values leave out spin–orbit coupling."], "values": {"mean_charges_e": {"Sc": 1.51, "Pt": -1.42, "Ge": -0.8}, "mean_basin_volumes_Å3": {"Sc": 11.5, "Pt": 25.6, "Ge": 19.9}}, "structure": {"cell": {"a": 6.485, "c": 4.202}, "sites": [["Sc", "4g", 0.1702, 0.6702, 0], ["Pt", "2b", 0, 0, 0.5], ["Ge", "4h", 0.3625, 0.8625, 0.5]], "relaxed_in": "r²SCAN", "starting_structure": "a calculated one from the Alexandria database"}, "ground_state": {"method": "r²SCAN", "program": "our DFT code", "energy_above_hull_meV_per_atom": 32, "magnetic_order": "none"}, "run_times": {"this_property": ["Our DFT code, r²SCAN single point with Bader charges (10 atoms, 504 k-points): 23 s on 4 vCPUs (AMD EPYC)."]}}